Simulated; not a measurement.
{"formula": "Zn5Ga3", "space_group": "I-4m2", "property": "plasma frequency and Fermi velocity", "method": {"name": "r²SCAN", "program": "The DFT code and BoltzTraP2 26.3.1", "known_error": "In our tests on 28 metals, its plasma frequencies missed the measured ones by 13% in the median and were mostly too high, most of all in the magnets Fe and FeSn, at 1.7 and 2.6 times the measured."}, "notes": ["BoltzTraP2 interpolated the bands from 2669 irreducible k-points. The sums over the Fermi surface are at 300 K, without spin–orbit coupling. The plasma frequency is Drude's, unscreened. All electrons are taken to have one mean free path λ, which isn't calculated. Correlations that make electrons heavier are left out."], "structure": {"cell": {"a": 3.944, "c": 15.873}, "sites": [["Zn", "2a", 0, 0, 0], ["Zn", "4e", 0, 0, 0.2504], ["Zn", "4f", 0, 0.5, 0.1283], ["Ga", "2b", 0, 0, 0.5], ["Ga", "4f", 0, 0.5, 0.6288]], "relaxed_in": "r²SCAN", "starting_structure": "a calculated one from the Alexandria database"}, "values": {"plasma_frequency_eV": 10.2, "rms_fermi_velocity_1e5_m_per_s": 15.0, "resistivity_times_mean_free_path_1e-16_ohm_m2": 7.38, "lowest_plasma_frequency_eV": 9.41, "highest_plasma_frequency_eV": 10.57, "resistivity_times_mean_free_path_along_best_axis_1e-16_ohm_m2": 6.94, "resistivity_times_mean_free_path_along_worst_axis_1e-16_ohm_m2": 8.45}, "ground_state": {"method": "r²SCAN", "program": "dft", "energy_above_hull_meV_per_atom": 83, "magnetic_order": "none"}, "notes_on_the_results": {"notes": ["The plasma frequency is 10.57 eV in the ab plane and 9.41 along c, with a root mean square of 10.20. On their own k-mesh, these sums have 0.27 states per eV and atom at the Fermi level.", "The resistivity times λ is 6.94 × 10⁻¹⁶ Ω m² in the ab plane and 8.45 along c, with a harmonic mean of 7.38."]}, "run_times": {"this_property": ["r²SCAN single point with band energies, 2 runs (8 atoms, 400 k-points): 10 s (bands at 65 k-points) and 24 s (bands at 161 k-points) on 4 vCPUs.", "r²SCAN single point with band energies, 9 runs (8 atoms, 400 k-points): from 13 s (bands at 387 k-points) to 28 s (bands at 1,066 k-points) on 16 vCPUs, summing to 2.9 min.", "BoltzTraP2, band interpolation and Boltzmann transport, 5 runs (8 atoms, 8 bands): from 11 s (65 irreducible k-points) to 50 s (2,669 irreducible k-points) on 4 vCPUs (AMD EPYC), summing to 99 s.", "Together these used 56 vCPU-minutes."]}}